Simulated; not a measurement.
{"formula": "NbON", "space_group": "P2_1/c", "property": "point defect", "of": {"defect": "Nb vacancy"}, "method": {"name": "r²SCAN supercell at one k-point, searched from several starting structures in PBEsol, corrected for its size, and set against HSE06's band edges", "program": "VASP 6.6.1, with our DFT code for the band edges and the permittivity, and pydefect 0.10.1 for the correction", "known_error": "This sort of defect wasn't checked systematically, but donors' levels deeper than 0.1 eV were 0.4 eV from measured ones on average, and anion vacancies' 0.6 eV; formation energies were 0.5 eV off for Schottky and Frenkel pairs, nearly all in halides, and a like calculation of neutral oxygen vacancies was 0.8 eV off."}, "notes": ["Charges from +3 to −5 were calculated, in a supercell of 96 atoms whose images lie 10.4 Å apart. There, at one mean-value k-point, away from Γ, VASP relaxed 87 defect structures with PBEsol, and then, with r²SCAN, the best at each charge that the defect held. A relaxation stops, often at its first step in the second functional, once it is predicted to gain under 4 meV more in the first or 8 meV in the second, and that gain is counted. One that runs out of steps may have up to 50 meV left. The size correction (after Kumagai and Oba) uses a static permittivity of 22 to 40 by axis.", "The remaining notes are on the crystal's structure and ground state.", "The gap in r²SCAN is typically 20 to 30% too narrow, by our tests."], "caution": "Some of these results are doubtful; see the notes after them.", "values": {"host_band_gap_eV": 2.76, "stable_charges": [3, 1, -5], "transition_levels": [{"charges": "+3/+1", "above_valence_band_eV": 1.3, "below_conduction_band_eV": 1.47}, {"charges": "+1/-5", "above_valence_band_eV": 1.91, "below_conduction_band_eV": 0.85}], "growth_for_these_energies": {"chemical_potentials_from_elements_at_0_K_eV": {"Nb": -1.87}, "in_equilibrium_with": ["solid Nb₅N₆ from the Materials Project", "solid Nb₁₂O₂₉ from the Materials Project"]}, "capture_of_a_carrier": {"charge_before": 2, "captures": "hole", "zero_phonon_line_eV": 1.72, "relaxation_energy_eV": 1.36, "mean_phonon_energy_meV": 45, "huang_rhys_factor": null, "classical_barrier_to_nonradiative_capture_eV": 0.02, "emission_peak_if_radiative_eV": null, "emission_width_at_300_K_eV": null}}, "structure": {"cell": {"a": 4.982, "b": 5.04, "c": 5.197, "beta": 99.72}, "sites": [["Nb", "4e", 0.2074, 0.0483, 0.2804], ["O", "4e", 0.4394, 0.1782, 0.6503], ["N", "4e", 0.0547, 0.7451, 0.5253]], "relaxed_in": "r²SCAN", "starting_structure": "a measured one from the Crystallography Open Database"}, "ground_state": {"method": "r²SCAN", "program": "our DFT code", "energy_above_hull_meV_per_atom": 0, "magnetic_order": "none"}, "notes_on_the_results": {"notes": ["Aligned by the mean electrostatic potential, HSE06's valence-band top lies 0.52 eV below r²SCAN's, and its conduction-band bottom 0.29 eV above r²SCAN's, whose gap is 1.95 eV with the supercell's settings. Unless it is said below, a deep level stays put while those edges move, so its depth changes by that edge's shift.", "The level (+3/+1) takes more than one electron at once (negative U), and there the charge +2 lies 0.42 eV higher. The level (+1/−5) takes more than one electron at once (negative U), and there the charge 0 lies 0.35 eV higher, −1 lies 0.18 eV higher, −2 lies 0.11 eV higher, −3 lies 0.37 eV higher and −4 lies 0.15 eV higher.", "At a charge of −5, its 3 nearest O (at first 1.99 to 2.17 Å away) move about 0.1 Å outwards, and its 4 nearest N (at first 2.04 to 2.20 Å away) move about 0.15 Å outwards. At a charge of +1, one N atom nearby moves 1.1 Å towards the site, and then has 2 N at 1.27 to 1.30 Å, while one other N atom moves 1.0 Å. At a charge of +3, one N atom nearby moves 1.5 Å towards the site, and then has 2 N at 1.29 to 1.35 Å, while one other N atom moves 1.4 Å towards the site, and 4 atoms have between them formed 3 N–N bonds of 1.29 to 1.35 Å.", "At a charge of −1 it or the atoms near it can rearrange, but the best such structure that was found misses being stable by 0.18 eV where it comes nearest: one N atom nearby moves 1.0 Å towards the site, and then has 1 N at 1.22 Å.", "By these energies the crystal can't form from N₂ and O₂ at 1000 K and 1 bar (−1.03 eV for N and −1.10 eV for O), so the growth that needs the least of those gases is taken, whether or not it is the best.", "At a charge of +2 the defect can capture a hole from the valence-band top, which frees 1.72 eV. The atoms then move, by 7.5 amu^½ Å in mass-weighted distance, and give 1.36 eV to phonons, so the emission peaks at 0.35 eV. Of that relaxation, 0.13 eV is the correction for the cell's size, mostly for the ions' polarisation beyond it. The motion and its forces are only those within the cell. By the forces that set off that motion, the phonons' mean energy is 45 meV, and so the Huang–Rhys factor is 30. That makes the band 0.58 eV wide at half its height in the cold, and 0.69 eV at 300 K. The two states' parabolas cross 0.02 eV up, which is the classical barrier to capture without light. Any error in HSE06's gap passes into these energies. This capture is at the level (+3/+2), 1.72 eV above the valence-band top and 1.05 eV below the conduction-band bottom. That isn't among the levels above, since the state at a charge of +2 misses being stable by 0.42 eV where it comes nearest. In that state, with one unpaired electron and 62% of the atoms' spin on four N, one N atom nearby moves 1.2 Å towards the site, and then has 2 N at 1.24 Å, while one other N atom moves 1.0 Å. Stiff modes rule the phonons' mean energy, and far softer ones the atoms' motion, so that Huang–Rhys factor can't be trusted. By these energies so much of what the capture frees goes to phonons that it would hardly give light, so its peak and width are only for information. In our tests in GaN, this method's emission peaks were 0.15 to 0.9 eV too low.", "At a charge of −3 or above, the vacancy's holes can bond the anions around it in many ways. So further starting structures brought those anions together, or moved one towards the empty site. The most promising new structures, if any, were also relaxed in r²SCAN, and count where it finds them clearly lower. A still lower one isn't ruled out. At a charge of −5 the correction for the cell's size is 2.3 eV. It takes the charge as a point, and hasn't been tested here at so high a charge, so what rests on that state is less sure than usual.", "The size correction reaches 2.3 eV, so the energy at a charge of −4 and −5 is less sure. Only the nearest neighbours are listed, so longer bonds may be left out. In such a compound of Nb, HSE06's gap may be too wide as well as too narrow, and the levels' depths err with it. The edges' error also passes into the formation energies of charged states, and of those with a shallow or localised carrier."]}, "run_times": {"this_property": ["Our DFT code, r²SCAN single point (12 atoms, 80 k-points): 10 s on 4 vCPUs (Intel Xeon Platinum 8488C).", "Our DFT code, HSE06 single point with band energies (12 atoms, 80 k-points, bands at 5 k-points): 65 s on 16 vCPUs (AMD EPYC).", "Our DFT code, r²SCAN single point with band energies (12 atoms, 160 k-points, bands at 4 k-points): 11 s on 4 vCPUs (AMD EPYC).", "Our DFT code, r²SCAN DFPT Γ-point phonons, permittivity and Born charges with their ground state (12 atoms, 120 k-points, further k-points of its own for the field's response): 26 s on 16 vCPUs (AMD EPYC).", "pydefect, finite-size charge corrections, 109 runs: 2 to 4 s each on 4 vCPUs, summing to 4.7 min.", "Its runs, timed or not, include those on the perfect crystal, and any on an element, but not those behind its hull of competing phases."]}}